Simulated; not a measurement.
{"formula": "Fe6OF11", "space_group": "Amm2", "property": "band gap", "method": {"name": "HSE06, without phonons or spin–orbit coupling", "program": "dft", "known_error": "In our tests on 44 magnetic insulators of 3d metals, HSE06 missed the measured gap, mostly an edge of absorption, by 0.7 eV on average, and was usually too wide."}, "notes": ["Whether the gap is direct is left open, since the calculated cell is nearly 3 copies of a smaller one, whose bands it folds together.", "The remaining notes are on the crystal's structure and ground state.", "r²SCAN+U can choose the wrong magnetic order, or give one to a crystal that really has none."], "values": {"band_gap_eV": 1.27, "gap_type": null, "least_direct_gap_eV": null, "sizes_of_the_largest_moments_within_atomic_spheres_μB": {"Fe": 4.0, "O": 0.28}}, "structure": {"cell": {"a": 3.219, "b": 20.153, "c": 6.649}, "sites": [["Fe", "2a", 0, 0, 0], ["Fe", "2b", 0.5, 0, 0.4579], ["Fe", "4d", 0, 0.1659, 0.4931], ["Fe", "4e", 0.5, 0.1668, 0.9916], ["O", "2a", 0, 0, 0.2966], ["F", "2a", 0, 0, 0.6835], ["F", "4d", 0, 0.1657, 0.1951], ["F", "4d", 0, 0.1688, 0.7903], ["F", "4e", 0.5, 0.0681, 0.9803], ["F", "4e", 0.5, 0.0973, 0.5005], ["F", "4e", 0.5, 0.2336, 0.4924]], "relaxed_in": "r²SCAN+U (U = 2.5 eV on Fe)", "starting_structure": "a calculated one from the Materials Project"}, "ground_state": {"method": "r²SCAN+U", "program": "dft", "energy_above_hull_meV_per_atom": 16, "band_gap_eV": 0.74, "magnetic_order": "ferrimagnetic"}, "run_times": {"this_property": ["HSE06 single point with band energies (18 atoms, 49 k-points, bands at 5 k-points, spin-polarised): 54 s on 16 vCPUs (AMD EPYC)."]}}